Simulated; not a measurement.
{"formula": "HgNi5Br12", "space_group": "C2/m", "property": "electric field gradients and quadrupole couplings", "method": {"name": "r²SCAN+U+rVV10 (U = 2.4 eV on Ni)", "program": "our DFT code", "known_error": "These runs use our DFT code's usual PAW data, as the ground state did."}, "notes": ["The gradients are for atoms at rest. Vzz is the tensor's principal value of largest size. A coupling is the size of eQVzz/h, for the isotope's tabulated quadrupole moment Q (Stone, IAEA, INDC(NDS)-0833, 2021). A site's number counts its element's sites in the structure's order.", "Spin–orbit coupling is left out, which can move the gradients at and beside Hg. In our tests it moved some heavy elements' by next to nothing, and Bi's in Bi₂Se₃ by over half.", "We haven't compared a gradient at Hg with measurement, so the known error doesn't cover it.", "The gradients are those of the magnetic state, whose order, uneven filling of the orbitals or slight distortion can give a site a gradient or an asymmetry that the structure's symmetry forbids. Where it makes a site's atoms differ, the largest is given. An NQR line leaves out the hyperfine field of that order, which would split it.", "The remaining notes are on the crystal's structure and ground state.", "In our tests on five chlorides and bromides, the gap in r²SCAN with a U was up to 1.5 eV too narrow.", "With spin–orbit coupling a gap in r²SCAN+U+rVV10 is usually too narrow, so it needn't be nearer the real one than the gap without.", "r²SCAN+U+rVV10 can choose the wrong magnetic order, or give one to a crystal that really has none."], "caution": "Some of these results are doubtful; see the notes after them.", "values": {"sites": {"Hg": {"Vzz_1e21_V_per_m2": 2.66, "asymmetry": 0.0, "Vzz_axis": "at 57° to its shortest bond (to Br)", "isotope": "201Hg", "quadrupole_coupling_size_MHz": 24.9, "highest_NQR_line_MHz": 12.5}, "Ni1": {"Vzz_1e21_V_per_m2": 0.33, "asymmetry": 0.36, "isotope": "61Ni", "quadrupole_coupling_size_MHz": 1.3, "highest_NQR_line_MHz": 0.662}, "Ni2": {"Vzz_1e21_V_per_m2": 0.55, "asymmetry": 0.01, "isotope": "61Ni", "quadrupole_coupling_size_MHz": 2.17, "highest_NQR_line_MHz": 1.09}, "Ni3": {"Vzz_1e21_V_per_m2": -0.182, "asymmetry": 0.92, "isotope": "61Ni", "quadrupole_coupling_size_MHz": 0.715, "highest_NQR_line_MHz": 0.405}, "Br1": {"Vzz_1e21_V_per_m2": -6.86, "asymmetry": 0.0, "isotope": "79Br", "quadrupole_coupling_size_MHz": 51.2, "highest_NQR_line_MHz": 25.6}, "Br2": {"Vzz_1e21_V_per_m2": -3.83, "asymmetry": 0.45, "isotope": "79Br", "quadrupole_coupling_size_MHz": 28.6, "highest_NQR_line_MHz": 14.8}, "Br3": {"Vzz_1e21_V_per_m2": -7.57, "asymmetry": 0.0, "isotope": "79Br", "quadrupole_coupling_size_MHz": 56.5, "highest_NQR_line_MHz": 28.3}, "Br4": {"Vzz_1e21_V_per_m2": -3.82, "asymmetry": 0.45, "isotope": "79Br", "quadrupole_coupling_size_MHz": 28.5, "highest_NQR_line_MHz": 14.7}}}, "structure": {"cell": {"a": 6.452, "b": 11.175, "c": 12.47, "beta": 99.93}, "sites": [["Hg", "2a", 0, 0, 0], ["Ni", "2d", 0, 0.5, 0.5], ["Ni", "4g", 0, 0.3333, 0], ["Ni", "4h", 0, 0.1665, 0.5], ["Br", "4i", 0.1279, 0, 0.3845], ["Br", "4i", 0.32, 0, 0.8776], ["Br", "8j", 0.1287, 0.3335, 0.3858], ["Br", "8j", 0.2212, 0.1804, 0.1225]], "relaxed_in": "r²SCAN+U+rVV10 (U = 2.4 eV on Ni)", "starting_structure": "a calculated one from the Alexandria database"}, "ground_state": {"method": "r²SCAN+U+rVV10", "program": "our DFT code", "energy_above_hull_meV_per_atom": 17, "magnetic_order": "ferrimagnetic"}, "notes_on_the_results": {"notes": ["The gradient at Ni1, Ni2 and Ni3 is less sure than the known error says. In our repeats of gradients over 0.3 × 10²¹ V/m² that passed our other checks, our DFT code's and VASP's sizes differed by over a quarter at 17 of 48 sites of Ni, against 4% of the sites of most other elements.", "Where the asymmetry is near 1, Vzz's sign and axis say little."]}, "run_times": {"this_property": ["Our DFT code, r²SCAN+U+rVV10 single point with electric field gradients (18 atoms, 96 k-points, spin-polarised): 4.5 min on 4 vCPUs (Intel Xeon)."]}}